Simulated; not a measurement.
{"series": "Si3H8* + Cl* → SiH3SiH2SiH2* + HCl* on NiSi₂(111)", "what_changes": "the layer that covers the face", "about": "These values are gathered from the members' own records, and the series may have further members that aren't given here. A pair of members is compared in the methods that have both. The methods disagree on it if two put it in opposite orders, each by more than any stated margin, and it's otherwise too close to tell if one is within that margin. Signs are counted likewise. A percentage is null where the mean size is within the margin. Agreement between methods doesn't show that they're right.", "quantities": [{"quantity": "the top above the reactants, in eV", "methods_and_checks": ["Plane-wave PAW DFT. rev-vdW-DF2 made the structures and vibrations, from starts that learned potentials proposed, and r²SCAN+rVV10, optB88-vdW and RPBE are single points on those structures. optB88-vdW is close kin to rev-vdW-DF2, so their agreement shows little. RPBE has no dispersion, so it binds large fragments too weakly, to the slab and to each other. A star marks what is adsorbed. Energies are electronic, with no zero-point energy unless they say so. PET-MAD ran with D3 dispersion. A covered cell keeps its whole layer, and no barrier to getting through that is counted. Against 15 barriers of small molecules on Ru, Rh, Ir and NiAl, derived from measurements (three are those of functionals that match molecular beams, one of them RPBE), the mean absolute error was 0.41 eV (46% of the mean size) in rev-vdW-DF2, 0.50 (55%) in r²SCAN+rVV10, 0.35 (39%) in optB88-vdW and 0.16 (18%) in RPBE. On average rev-vdW-DF2 put the 7 from the gas 0.56 eV (77%) too low, the 5 splittings on the surface 0.29 eV (31%) too low and the 3 recombinations 0.28 eV (22%) too high. In rev-vdW-DF2, 29 differences between them of over 0.2 eV (0.87 on average) were 58% off, and 86% had the right sign. So rev-vdW-DF2 missed our pass mark (0.2 eV and 25%, with differences under 50% off and 85% right in sign). RPBE met it. Trends between faces are barely tested. No measured case had a halogen, a precursor or a large ligand, or was on Mo or a silicide. That check is of clean faces. Among spectators only two values were checked, water's binding among O on Ru and CO's barrier to burning among O on Rh (with 0.44 of a layer, against the measured 0.5), and the mean absolute error was 0.18 eV (20% of the mean size) in rev-vdW-DF2, 0.33 (37%) in r²SCAN+rVV10, 0.18 (21%) in optB88-vdW and 0.27 (30%) in RPBE. These are too few for a pass."], "members": [{"member": "none", "rev-vdW-DF2": 1.45, "r²SCAN+rVV10": 1.55, "optB88-vdW": 1.56, "RPBE": 1.59}, {"member": "Cl*, 10 in the cell, or 8.7 a nm²", "note": "On the lowest proposed path DFT couldn't converge this step's saddle, so the barrier is only an estimate, which may be too high or too low. Its own record lists doubts. ", "rev-vdW-DF2": 2.43, "r²SCAN+rVV10": 2.61, "optB88-vdW": 2.6, "RPBE": 3.28}], "agreement": {"margin": 0.05, "all methods but RPBE": {"on_each_member's_sign": {"agree": 2, "disagree": 0}, "on_each_pair's_order": {"agree": 1, "disagree": 0}}, "all methods": {"on_each_member's_sign": {"agree": 2, "disagree": 0}, "on_each_pair's_order": {"agree": 1, "disagree": 0}}, "r²SCAN+rVV10 against rev-vdW-DF2": {"on_each_member's_sign": {"agree": 2, "disagree": 0}, "on_each_pair's_order": {"agree": 1, "disagree": 0}, "mean_difference": 0.14, "mean_absolute_difference_as_percent_of_the_mean_size": 7.2, "mean_absolute_difference_in_changes_between_members_as_percent_of_their_mean_size": 8.2}, "optB88-vdW against rev-vdW-DF2": {"on_each_member's_sign": {"agree": 2, "disagree": 0}, "on_each_pair's_order": {"agree": 1, "disagree": 0}, "mean_difference": 0.14, "mean_absolute_difference_as_percent_of_the_mean_size": 7.2, "mean_absolute_difference_in_changes_between_members_as_percent_of_their_mean_size": 6.1}, "RPBE against rev-vdW-DF2": {"on_each_member's_sign": {"agree": 2, "disagree": 0}, "on_each_pair's_order": {"agree": 1, "disagree": 0}, "mean_difference": 0.495, "mean_absolute_difference_as_percent_of_the_mean_size": 25.5, "mean_absolute_difference_in_changes_between_members_as_percent_of_their_mean_size": 72.4}}}]}